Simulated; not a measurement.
{"formula": "CaNiF4", "space_group": "C2/c", "property": "orbital make-up of the electronic states", "method": {"name": "r²SCAN+U (U = 2.4 eV on Ni), with Löwdin's projections of the states", "program": "our DFT code", "known_error": "In our tests on eleven compounds of Cr to Ni, VASP's U, which acts on other orbitals than our DFT code's, gave the d states 1 to 9 points more of the valence edge, in one made the lowest empty state another band's, and moved the d states' centre up by up to 0.4 eV and the anion's p down by up to 0.6 in the five where those were compared, while another choice of orbitals often changes a share by 10 to 60% of itself."}, "notes": ["Our DFT code projects the states on free atoms' orbitals, made orthogonal by Löwdin's method, and our own script averages over energy, so counts and shares are approximate.", "A shell's centre is the mean energy of the middle 80% of its filled states, over all its element's atoms, and its marks are the means around their 10% and 90% points. Its count includes its share of the bonds, so a formally empty shell has one too.", "What a shell has below the lowest energy that is counted, as in the 2s bands of N, O and F, is left out, so its count can be short.", "Energies are from the valence-band top, and states are counted down to −12 eV. A shell may have gaps between its marks, so its centre is a mean and needn't be a level. Weight in a distant band can pull a mark far out, and the centre too.", "The U lowers the filled states of the shell that it acts on and raises the empty ones, so these figures depend on its size.", "The shares of the highest filled and the lowest empty state are means over any states that are degenerate with them. Those within 0.3 eV can differ, since a flatter band nearby can outweigh that state.", "The rest of the states lies in shells that aren't named, such as most elements' outer s, or in no orbital, as between the atoms. Most metals' empty p shells aren't projected on, so their neighbours' counts and shares take in part of that weight.", "The empty d shell of Ca is projected on for the shares, and not for the counts.", "The d shell of Ca is wide enough to take in part of the neighbours' states, so its weight in the filled states can be too high.", "The remaining notes are on the crystal's structure and ground state.", "In our tests on five chlorides and bromides, the gap in r²SCAN with a U was up to 1.5 eV too narrow. We have tested no fluoride, whose gap may be several eV too narrow.", "r²SCAN+U can choose the wrong magnetic order, or give one to a crystal that really has none."], "values": {"filled_shells": {"Ni 3d": {"electrons_per_atom": 8.1, "centre_eV": -1.77, "lower_mark_eV": -4.5, "upper_mark_eV": -0.2}, "F 2p": {"electrons_per_atom": 5.8, "centre_eV": -2.68, "lower_mark_eV": -4.3, "upper_mark_eV": -1.1}}, "shares_within_0.3_eV_of_the_valence_band_top_percent": {"Ni 3d": 57, "F 2p": 41, "Ca 3d": 1, "the rest": 1}, "shares_within_0.3_eV_of_the_conduction_band_bottom_percent": {"Ni 3d": 91, "F 2p": 6, "Ca 3d": 1, "the rest": 3}, "shares_of_the_highest_filled_state_percent": {"Ni 3d": 54, "F 2p": 44, "Ca 3d": 1, "the rest": 1}, "shares_of_the_lowest_empty_state_percent": {"Ni 3d": 91, "F 2p": 5, "the rest": 4}}, "structure": {"cell": {"a": 11.335, "b": 5.244, "c": 5.328, "beta": 112.24}, "sites": [["Ca", "4e", 0, 0.2404, 0.25], ["Ni", "4c", 0.25, 0.25, 0], ["F", "8f", 0.1068, 0.4321, 0.0047], ["F", "8f", 0.1486, 0.0441, 0.6514]], "relaxed_in": "r²SCAN+U (U = 2.4 eV on Ni)", "starting_structure": "a calculated one from the Alexandria database"}, "ground_state": {"method": "r²SCAN+U", "program": "our DFT code", "energy_above_hull_meV_per_atom": 73, "magnetic_order": "antiferromagnetic"}, "run_times": {"this_property": ["Our DFT code, r²SCAN+U single point with density of states, 2 runs (24 atoms, 75 k-points, 726-point k-mesh for the density of states, spin-polarised): 53 s to 2.1 min each on 16 vCPUs (Intel Xeon).", "Of these, the runs added for the analysis of the shells (methods run: r²SCAN+U) used 34 vCPU-minutes.", "Of these, the runs added for the analysis of the band edges (methods run: r²SCAN+U) used 14 vCPU-minutes.", "A calculation may also rest on runs that weren't added for it."]}}